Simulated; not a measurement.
{"formula": "K3Sc3TiS8", "space_group": "R-3m", "property": "spin–orbit splittings at the band edges", "method": {"name": "r²SCAN with spin–orbit coupling", "program": "dft", "known_error": "In our tests on 11 semiconductors with no atom heavier than tellurium, r²SCAN's split-off energies were typically 5% under the measured ones (in Carrier and Wei, arXiv:cond-mat/0403409), while its gaps are usually too narrow, and its spin splittings have had only one test against measurement (Sakano et al., arXiv:1205.3005)."}, "notes": ["The bands, and so the gap, were made self-consistent with spin–orbit coupling, with no atom moved.", "The crystal has an inversion, which with time reversal keeps every level twofold, so no band's spins are split.", "The remaining notes are on the crystal's structure and ground state.", "The gap in r²SCAN is typically 20 to 30% too narrow, by our tests."], "values": {"r²SCAN_gap_without_the_coupling_eV": 1.29, "r²SCAN_gap_with_the_coupling_eV": 1.25, "valence_top_at": "Γ", "conduction_bottom_at": "Γ", "valence_spin_splitting_meV": 0, "valence_spin_splitting_coefficient_α_eV_Å": 0, "conduction_spin_splitting_meV": 0, "conduction_spin_splitting_coefficient_α_eV_Å": 0}, "structure": {"cell": {"a": 7.452, "c": 22.243}, "sites": [["K", "9d", 0.5, 0, 0.5], ["Sc", "9e", 0.5, 0, 0], ["Ti", "3a", 0, 0, 0], ["S", "6c", 0, 0, 0.2693], ["S", "18h", 0.1597, 0.8403, 0.0619]], "relaxed_in": "r²SCAN", "starting_structure": "a calculated one from the Alexandria database"}, "ground_state": {"method": "r²SCAN", "program": "dft", "energy_above_hull_meV_per_atom": 4, "magnetic_order": "none"}, "notes_on_the_results": {"notes": ["Without the coupling, the conduction edge at Γ has three levels within 81 meV. With it, the second pair of levels there lies 77 meV higher than the first, and the third 89 meV higher. The closest fit to one threefold level has a split-off energy of 19 meV. That doesn't count as a value, since unrelated levels can fit so small an energy by chance.", "Without the coupling, the valence edge isn't a threefold level that lies clear of the other bands, so it gets no split-off energy."]}, "run_times": {"this_property": ["r²SCAN+SOC single point with band energies (15 atoms, 25 k-points, with a search for the band edges over many further k-points): 7 s on 16 vCPUs (AMD EPYC)."]}}